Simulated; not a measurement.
{"formula": "Nb6Co16Si7", "space_group": "Fm-3m", "property": "Raman spectrum", "method": {"name": "harmonic modes at Γ, from force constants by displacements in r²SCAN", "program": "The DFT code, with our own scripts for the modes and their symmetries", "known_error": "In our tests on 8 metals, half of 23 measured Raman lines were met within 2.1%, but three were 13 to 15% off."}, "notes": ["The lines' areas aren't calculated.", "Scattering by magnons is left out.", "The k-points can move a metal's low modes far: in our tests a denser mesh raised one by half in one metal, and made a large imaginary one real in another.", "The remaining notes are on the crystal's structure and ground state.", "r²SCAN can give a metal moments that are too large, or that the real one lacks, and can choose the wrong order."], "caution": "Some of these results are doubtful; see the notes after them.", "structure": {"cell": {"a": 11.165}, "sites": [["Nb", "24e", 0.2952, 0, 0], ["Co", "32f", 0.1185, 0.1185, 0.1185], ["Co", "32f", 0.3289, 0.3289, 0.3289], ["Si", "4a", 0, 0, 0], ["Si", "24d", 0, 0.25, 0.25]], "relaxed_in": "r²SCAN", "starting_structure": "a calculated one from the Materials Project"}, "values": {"lines_allowed_by_symmetry": 11, "strongest_line_cm-1": null, "strongest_line_percent_of_area": null, "strongest_line_efficiency_1e-9_per_cm_per_sr": null, "total_efficiency_1e-9_per_cm_per_sr": null, "lines": [{"frequency_cm-1": 120, "symmetry": "Eg", "kinetic_energy_and_motion": "Nb 92%"}, {"frequency_cm-1": 164, "symmetry": "T2g", "kinetic_energy_and_motion": "Co 79%, Nb 21%"}, {"frequency_cm-1": 181, "symmetry": "A1g", "kinetic_energy_and_motion": "Nb 99%"}, {"frequency_cm-1": 198, "symmetry": "T2g", "kinetic_energy_and_motion": "Nb 76%, Co 24%"}, {"frequency_cm-1": 215, "symmetry": "T2g", "kinetic_energy_and_motion": "Co 97%"}, {"frequency_cm-1": 232, "symmetry": "Eg", "kinetic_energy_and_motion": "Co 92%"}, {"frequency_cm-1": 242, "symmetry": "T2g", "kinetic_energy_and_motion": "Co 100%"}, {"frequency_cm-1": 288, "symmetry": "A1g", "kinetic_energy_and_motion": "Co 99%"}, {"frequency_cm-1": 311, "symmetry": "Eg", "kinetic_energy_and_motion": "Co 100%"}, {"frequency_cm-1": 320, "symmetry": "A1g", "kinetic_energy_and_motion": "Co 100%"}, {"frequency_cm-1": 332, "symmetry": "T2g", "kinetic_energy_and_motion": "Co 100%"}], "optical_modes_by_where_symmetry_allows_them": {"Raman": "3A1g + 3Eg + 5T2g", "infrared": "9T1u", "neither Raman nor infrared": "3A2u + 3Eu + 3T1g + 5T2u"}}, "ground_state": {"method": "r²SCAN", "program": "dft", "energy_above_hull_meV_per_atom": 0, "magnetic_order": "antiferromagnetic"}, "notes_on_the_results": {"notes": ["In r²SCAN the crystal has no gap, so any laser would be in resonance.", "A separate calculation of its harmonic spectrum, by frozen waves, found no imaginary mode at its own wavevectors."]}, "run_times": {"this_property": ["r²SCAN finite-difference Γ-point phonons with their ground state (29 atoms, 7×7×7 k-mesh, spin-polarised): 77 min on 16 vCPUs (AMD EPYC)."]}}